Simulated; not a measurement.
{"formula": "ZrFe5Al7", "space_group": "Imm2", "property": "Bader charges", "method": {"name": "r²SCAN, with Bader's analysis of the density", "program": "our DFT code", "known_error": "In our tests on over 100 crystals, our DFT code's and VASP's mean charges of an element differed by 0.01 e in the median, and by about 0.3 e at most, in perchlorates, where our DFT code's match a calculation with all the electrons."}, "notes": ["Sites are numbered by element in the order of the structure's list, and are given only where an element's atoms differ by 0.05 e or more.", "A Bader charge is not an oxidation state: in a salt it's usually smaller, and in an alloy it also counts how the atoms share the space.", "Our own script averages the atoms' charges, and gives any maximum of the density on a bond between two like atoms of a non-metal or metalloid to those atoms.", "Electrons between the atoms, as in an electride, count as an atom's unless the density has a maximum there.", "The remaining notes are on the crystal's structure and ground state.", "r²SCAN can give a metal moments that are too large, or that the real one lacks, and can choose the wrong order."], "structure": {"cell": {"a": 4.944, "b": 8.579, "c": 8.588}, "sites": [["Zr", "2a", 0, 0, 0], ["Fe", "2b", 0, 0.5, 0.2714], ["Fe", "8e", 0.2495, 0.2505, 0.7533], ["Al", "2a", 0, 0, 0.3429], ["Al", "2a", 0, 0, 0.6666], ["Al", "2b", 0, 0.5, 0.727], ["Al", "4d", 0, 0.2955, 0.4986], ["Al", "4d", 0, 0.3406, 0.0084]], "relaxed_in": "r²SCAN", "starting_structure": "a calculated one, made by putting other elements into a structure from the Materials Project or the Crystallography Open Database and relaxing it with the learned potential PET-OMat"}, "values": {"mean_charges_e": {"Zr": 1.42, "Fe": -1.6, "Al": 0.94}, "charges_of_unlike_sites_e": {"Fe1": -0.69, "Fe2": -1.83, "Al1": 0.65, "Al2": 0.91, "Al3": 1.19, "Al4": 1.1, "Al5": 0.82}, "mean_basin_volumes_Å3": {"Zr": 15.2, "Fe": 18.5, "Al": 10.7}}, "ground_state": {"method": "r²SCAN", "program": "our DFT code", "energy_above_hull_meV_per_atom": 0, "magnetic_order": "ferromagnetic"}, "run_times": {"this_property": ["Our DFT code, r²SCAN single point with Bader charges (13 atoms, 576 k-points, spin-polarised): 75 s on 16 vCPUs (AMD EPYC)."]}}